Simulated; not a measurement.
{"formula": "La2Au2SnSi", "space_group": "P3m1", "property": "orbital make-up of the electronic states", "method": {"name": "r²SCAN, with Löwdin's projections of the states", "program": "our DFT code", "known_error": "In our tests on 61 crystals, our DFT code and VASP agreed within 0.05 eV on a centre and 1 point on a share nine times in ten, but another choice of orbitals often changes a share by 10 to 60% of itself, and typically moves a centre by 0.1 eV, or by 0.3 for an early metal's d and 0.7 for a metal's p."}, "notes": ["Our DFT code projects the states on free atoms' orbitals, made orthogonal by Löwdin's method, and our own script averages over energy, so counts and shares are approximate.", "A shell's centre is the mean energy of the middle 80% of its filled states, over all its element's atoms, and its marks are the means around their 10% and 90% points. Its count includes its share of the bonds, so a formally empty shell has one too.", "Energies are from the Fermi level, and states are counted down to −12 eV, or −17 for La 5d, Sn 5s, Sn 5p and Si 3p. A shell may have gaps between its marks, so its centre is a mean and needn't be a level. Weight in a distant band can pull a mark far out, and the centre too.", "Densities of states are of both spins, and are converged to about 5%, except beside narrow peaks and in dips. Those at the Fermi level are averaged over about 0.1 eV, so beside a steep edge they take in its tail.", "The rest of the states lies in shells that aren't named, such as most elements' outer s, or in no orbital, as between the atoms. Most metals' empty p shells aren't projected on, so their neighbours' counts and shares take in part of that weight.", "The d shell of La is wide enough to take in part of the neighbours' states, so its weight in the filled states and at the Fermi level can be too high.", "The f shell of La is empty in the free atom, so its count is mixed in from other states, and its weight in the filled states and at the Fermi level depends much on the projection.", "These states are calculated without spin–orbit coupling, which would split Au 5d and Sn 5p."], "structure": {"cell": {"a": 4.557, "c": 8.401}, "sites": [["La", "1a", 0, 0, 0], ["La", "1a", 0, 0, 0.4806], ["Au", "1b", "1/3", "2/3", 0.2297], ["Au", "1c", "2/3", "1/3", 0.7124], ["Sn", "1b", "1/3", "2/3", 0.7586], ["Si", "1c", "2/3", "1/3", 0.252]], "relaxed_in": "r²SCAN", "starting_structure": "a calculated one from the Open Quantum Materials Database"}, "values": {"filled_shells": {"La 5d": {"electrons_per_atom": 2.0, "centre_eV": -2.75, "lower_mark_eV": -7.2, "upper_mark_eV": -0.7}, "La 4f": {"electrons_per_atom": 0.2, "centre_eV": -1.98, "lower_mark_eV": -5.5, "upper_mark_eV": -0.5}, "Au 5d": {"electrons_per_atom": 9.5, "centre_eV": -5.27, "lower_mark_eV": -6.1, "upper_mark_eV": -4.2}, "Sn 5s": {"electrons_per_atom": 1.4, "centre_eV": -7.74, "lower_mark_eV": -9.0, "upper_mark_eV": -3.3}, "Sn 5p": {"electrons_per_atom": 3.1, "centre_eV": -2.42, "lower_mark_eV": -5.8, "upper_mark_eV": -0.8}, "Si 3p": {"electrons_per_atom": 3.2, "centre_eV": -2.53, "lower_mark_eV": -5.9, "upper_mark_eV": -0.9}}, "states_at_the_fermi_level_per_eV_per_atom": 0.34, "mean_states_per_eV_per_atom_in_ranges_from_the_fermi_level": {"−1.5 to 0 eV": 0.56, "−0.3 to 0 eV": 0.14, "0 to 0.3 eV": 0.74, "0 to 1.5 eV": 0.61}, "shares_at_the_fermi_level_percent": {"La 5d": 62, "Si 3p": 8, "Sn 5p": 7, "La 4f": 5, "Au 5d": 4, "the rest": 14}, "states_at_the_fermi_level_per_eV_per_atom_of_its_element": {"La 5d": 0.62, "La 4f": 0.046, "Au 5d": 0.039, "Sn 5s": 0.007, "Sn 5p": 0.15, "Si 3p": 0.16}}, "ground_state": {"method": "r²SCAN", "program": "our DFT code", "energy_above_hull_meV_per_atom": 45, "magnetic_order": "none"}, "notes_on_the_results": {"notes": ["Within 1.5 eV of the Fermi level the density of states, per eV and atom and averaged over about 0.1 eV, is highest (1.55) at the upper end of that range. Within 1.5 eV of the Fermi level it is lowest (0.10) at −0.20 eV."]}, "run_times": {"this_property": ["Our DFT code, r²SCAN single point with density of states (6 atoms, 405 k-points, 2,312-point k-mesh for the density of states): 21 s on 16 vCPUs (AMD EPYC)."]}}